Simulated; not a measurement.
{"formula": "Y2O2(O2)", "space_group": "C2/m", "property": "surface energy and band edges", "of": {"face": "(1 1 -1)", "termination": "O, with O at 0.43 Å and Y at 0.74 Å beneath it as cut"}, "method": {"name": "r²SCAN on a slab, with HSE06 for the band edges that are marked so", "program": "dft", "known_error": "In our tests on ten faces, ionisation energies were on average 0.4 eV off in HSE06 and 0.8 in r²SCAN, and up to 1.1 and 1.7 too low (MgO), and seven faces' affinities 0.3 and 0.4 eV off on average, and up to 0.9 and 1.2; the surface energy is untested."}, "notes": ["The band edges are the crystal's own, and leave out the face's states in the gap.", "The cut breaks 15.3 Y–O (2.27 to 2.42 Å) bonds per nm², for the two new faces together.", "The slab is bare and stoichiometric. A learned potential (PET-OMat) chose its cut and starting positions, from which r²SCAN relaxed it, with its middle held. A reconstruction may have been missed.", "The remaining notes are on the crystal's structure and ground state.", "The gap in r²SCAN is typically 20 to 30% too narrow, by our tests."], "values": {"surface_energy_J_per_m2": 0.99, "ionisation_energy_eV": 5.84, "electron_affinity_eV": 1.48, "ionisation_energy_hse06_eV": 6.67, "electron_affinity_hse06_eV": 0.92, "gap_at_face_eV": 3.85, "filled_surface_states_above_valence_top_eV": 0.52, "tensile_surface_stress_averaged_over_directions_N_per_m": 1.8, "outer_atoms_move_out_from_slab_middle_A": {"O": -0.13}}, "structure": {"cell": {"a": 6.697, "b": 3.751, "c": 6.188, "beta": 96.79}, "sites": [["Y", "4i", 0.1875, 0, 0.2294], ["O", "4i", 0.1477, 0, 0.8546], ["O", "4i", 0.4104, 0, 0.559]], "relaxed_in": "r²SCAN", "starting_structure": "a calculated one from the Open Quantum Materials Database", "slab": {"atoms": 42, "thickness_A": 20.7, "surface_cell": {"a": 3.84, "b": 6.94, "gamma": 78.6}}}, "ground_state": {"method": "r²SCAN", "program": "dft", "energy_above_hull_meV_per_atom": 1, "magnetic_order": "none"}, "run_times": {"this_property": ["The learned potential PET-OMat, first guess at the structure, which DFT may not use (6 atoms): 9 s on 4 vCPUs (AMD EPYC).", "The learned potential PET-OMat, screening and relaxations of candidate slabs, 3 runs (at most 128 atoms): from 31 s (1 face) to 2.0 min (14 faces) on 16 vCPUs, summing to 3.5 min.", "r²SCAN relaxation in a fixed cell (30 atoms, 15 k-points, cell with vacuum, 7 steps): 69 s on 4 vCPUs (Intel Xeon Platinum 8259CL).", "r²SCAN relaxation in a fixed cell, 5 runs (cell with vacuum): from 8 s (18 atoms, 25 k-points, 6 steps) to 19 s (54 atoms, 9 k-points, 5 steps) on 16 vCPUs (AMD EPYC), summing to 64 s.", "r²SCAN single point, 10 runs: from 4 s (6 atoms, 144 k-points) to 76 s (30 atoms, 18 k-points, cell with vacuum) on 4 vCPUs, summing to 4.0 min.", "r²SCAN single point, 2 runs (cell with vacuum): 14 s (42 atoms, 18 k-points) and 14 s (54 atoms, 12 k-points) on 16 vCPUs (AMD EPYC).", "r²SCAN single point with band energies, 3 runs (cell with vacuum): from 11 s (24 atoms, 36 k-points, bands at 34 k-points) to 31 s (54 atoms, 12 k-points, bands at 20 k-points) on 16 vCPUs (AMD EPYC), summing to 69 s.", "r²SCAN single point with band energies, 2 runs (6 atoms, bands at 1 k-point): 6 s (75 k-points) and 7 s (108 k-points) on 4 vCPUs (AMD EPYC).", "HSE06 single point with band energies (6 atoms, 75 k-points, bands at 10 k-points): 8 s on 16 vCPUs (AMD EPYC).", "HSE06 single point, 3 runs (cell with vacuum): from 36 s (18 atoms, 16 k-points) to 5.6 min (30 atoms, 8 k-points) on 16 vCPUs (AMD EPYC), summing to 9.2 min.", "Together these used 4.5 vCPU-hours.", "These runs were for 3 cuts of its faces together."]}}